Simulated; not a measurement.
{"formula": "Ag2Mn2Fe(PO4)3", "space_group": "C2", "property": "Bader charges", "method": {"name": "r²SCAN+U (U = 1.7 eV on Mn and 2.5 eV on Fe), with Bader's analysis of the density", "program": "our DFT code", "known_error": "In our tests on over 100 crystals, our DFT code's and VASP's mean charges of an element differed by 0.01 e in the median, and by about 0.3 e at most, in perchlorates, where our DFT code's match a calculation with all the electrons."}, "notes": ["Sites are numbered by element in the order of the structure's list, and are given only where an element's atoms differ by 0.05 e or more.", "A Bader charge is not an oxidation state: in a salt it's usually smaller, and in an alloy it also counts how the atoms share the space.", "Our own script averages the atoms' charges, and gives any maximum of the density on a bond between two like atoms of a non-metal or metalloid to those atoms.", "The remaining notes are on the crystal's structure and ground state.", "In our tests on oxides, the gap in r²SCAN with a U missed measured ones by 0.5 eV on average, and was about as often too wide as too narrow.", "r²SCAN+U can choose the wrong magnetic order, or give one to a crystal that really has none."], "values": {"mean_charges_e": {"Ag": 0.73, "Mn": 1.61, "Fe": 2.01, "P": 3.87, "O": -1.52}, "charges_of_unlike_sites_e": {"O1": -1.56, "O2": -1.51, "O3": -1.53, "O4": -1.47, "O5": -1.53, "O6": -1.53, "O7": -1.55, "O8": -1.52, "O9": -1.51, "O10": -1.49, "O11": -1.54, "O12": -1.54}, "mean_basin_volumes_Å3": {"Ag": 18.1, "Mn": 10.0, "Fe": 7.9, "P": 2.8, "O": 13.1}}, "structure": {"cell": {"a": 12.152, "b": 12.735, "c": 6.523, "beta": 114.39}, "sites": [["Ag", "2a", 0, 0, 0], ["Ag", "2b", 0, 0.0187, 0.5], ["Ag", "4c", -0.0011, 0.5054, 0.7532], ["Mn", "2a", 0, 0.2718, 0], ["Mn", "2b", 0, 0.7355, 0.5], ["Mn", "4c", 0.2196, 0.1583, 0.888], ["Fe", "4c", 0.2226, 0.846, 0.3822], ["P", "2a", 0, 0.7224, 0], ["P", "2b", 0, 0.2928, 0.5], ["P", "4c", 0.2348, 0.8924, 0.8736], ["P", "4c", 0.237, 0.1133, 0.3803], ["O", "4c", 0.0395, 0.225, 0.713], ["O", "4c", 0.0494, 0.7937, 0.215], ["O", "4c", 0.0957, 0.6512, 0.9798], ["O", "4c", 0.1028, 0.3668, 0.5055], ["O", "4c", 0.1303, 0.6082, 0.581], ["O", "4c", 0.1313, 0.4021, 0.078], ["O", "4c", 0.1555, 0.1597, 0.1476], ["O", "4c", 0.1699, 0.832, 0.646], ["O", "4c", 0.1686, -0.0016, 0.8463], ["O", "4c", 0.187, 0.0005, 0.3851], ["O", "4c", 0.222, 0.8316, 0.0673], ["O", "4c", 0.2256, 0.1835, 0.5641]], "relaxed_in": "r²SCAN+U (U = 1.7 eV on Mn and 2.5 eV on Fe)", "starting_structure": "a calculated one from the Materials Project"}, "ground_state": {"method": "r²SCAN+U", "program": "our DFT code", "energy_above_hull_meV_per_atom": 0, "magnetic_order": "ferrimagnetic"}, "run_times": {"this_property": ["Our DFT code, r²SCAN+U single point with Bader charges (40 atoms, 90 k-points, spin-polarised): 4.8 min on 16 vCPUs (Intel Xeon)."]}}